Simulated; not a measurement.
{"formula": "C12H44Cl12In2N6O4", "space_group": "P-1", "property": "effective masses", "method": {"name": "r²SCAN+rVV10 without spin–orbit coupling or phonons, as the bare bands' conductivity masses, averaged over each edge's carriers at 300 K", "program": "The DFT code and BoltzTraP2 26.3.1"}, "notes": ["A carrier's mass is the harmonic mean over directions.", "The distance to the next band is the least at one k-point, among the states within 0.1 eV of the edge.", "A density-of-states mass gives the effective density of states at 300 K, and can lie under the conductivity mass where a band isn't parabolic.", "Values are capped at 50 mₑ. A heavier mass is only rough, and the interpolation's noise can make it far too light.", "Coordinates of k are in the reciprocal axes of the conventional cell.", "The remaining notes are on the crystal's structure and ground state.", "In a crystal of molecules, the gap in r²SCAN+rVV10 was typically 35 to 45% narrower than by G₀W₀ in our tests."], "caution": "Some of these results are doubtful; see the notes after them.", "structure": {"cell": {"a": 7.752, "b": 9.954, "c": 11.714, "alpha": 91.83, "beta": 90.42, "gamma": 72.49}, "sites": [["N", "2i", 0.0505, 0.1998, 0.1835], ["N", "2i", 0.3108, 0.5208, 0.4869], ["N", "2i", 0.3145, 0.9368, 0.2343], ["H", "2i", -0.0201, 0.0875, 0.3145], ["H", "2i", 0.0043, 0.0227, 0.1065], ["H", "2i", 0.0854, 0.7444, 0.8288], ["H", "2i", 0.0442, 0.2367, 0.3618], ["H", "2i", 0.0891, 0.1259, 0.0129], ["H", "2i", 0.1276, 0.2674, 0.1705], ["H", "2i", 0.1855, 0.5802, 0.4592], ["H", "2i", 0.2347, 0.4518, 0.1396], ["H", "2i", 0.2353, 0.8718, 0.2481], ["H", "2i", 0.3343, 0.5561, 0.8588], ["H", "2i", 0.2832, 0.0138, 0.4049], ["H", "2i", 0.2949, 0.4312, 0.5225], ["H", "2i", 0.3067, 0.3414, 0.0433], ["H", "2i", 0.2868, 0.6249, 0.6475], ["H", "2i", 0.3214, 0.8961, 0.057], ["H", "2i", 0.3658, 0.114, 0.3089], ["H", "2i", 0.4301, 0.6723, 0.856], ["H", "2i", 0.3929, 0.0426, 0.1032], ["H", "2i", 0.3801, 0.4151, 0.3282], ["H", "2i", 0.3777, 0.7021, 0.5367], ["H", "2i", 0.4461, 0.876, 0.2464], ["H", "2i", 0.4341, 0.5757, 0.3445], ["In", "2i", 0.1356, 0.2517, 0.7316], ["C", "2i", 0.0755, 0.1468, 0.3022], ["C", "2i", 0.1018, 0.0811, 0.0973], ["C", "2i", 0.2675, 0.0566, 0.32], ["C", "2i", 0.2923, 0.9877, 0.1151], ["C", "2i", 0.3786, 0.6035, 0.5749], ["C", "2i", 0.4346, 0.4792, 0.3866], ["O", "2i", 0.3152, 0.6546, 0.8419], ["O", "2i", 0.2974, 0.3516, 0.1267], ["Cl", "2i", 0.0132, 0.5036, 0.6702], ["Cl", "2i", 0.0674, 0.8218, 0.4093], ["Cl", "2i", 0.114, 0.6959, 0.1223], ["Cl", "2i", 0.2787, 0.0048, 0.7966], ["Cl", "2i", 0.3575, 0.3281, 0.8646], ["Cl", "2i", 0.3751, 0.2098, 0.5759]], "relaxed_in": "r²SCAN+rVV10", "starting_structure": "a measured one from the Crystallography Open Database"}, "values": {"electron_mass_mₑ": 1.5, "electron_masses_by_direction_mₑ": {"along a": 0.88, "at 5° from the normal to the ac plane": 1.6, "at 6° from c": 3.5}, "electron_density_of_states_mass_mₑ": 1.4, "effective_density_of_conduction_states_at_300_K_per_cm3": 4.2e+19, "conduction_bottom_at": "Γ", "distance_to_the_next_conduction_band_eV": 0.12, "hole_mass_mₑ": 17, "hole_masses_by_direction_mₑ": {"along a": 6.6, "at 11° from the normal to the ac plane": "over 50", "at 11° from c": "over 50"}, "hole_density_of_states_mass_mₑ": 10, "effective_density_of_valence_states_at_300_K_per_cm3": 8.2e+20, "valence_top_at": "zone-boundary point k = (0, 0.5, 0)", "distance_to_the_next_valence_band_eV": 0.01}, "ground_state": {"method": "r²SCAN+rVV10", "program": "dft", "energy_above_hull_meV_per_atom": 84, "magnetic_order": "none"}, "notes_on_the_results": {"notes": ["Holes, whose edge lies at the zone-boundary point k = (0, 0.5, 0): 6.57 mₑ along a, 73 at 11° from the normal to the ac plane and 150 at 11° from c, with a harmonic mean of 17.4. Their density-of-states mass, with all bands and valleys, is 10.2 mₑ. At the edge's own wavevector, the next band lies 0.05 eV lower. Among the states within 0.1 eV of the edge, that vertical distance falls to about 0.01 eV."], "on_the_method": {"known_error": "We have no test on crystals of molecules or on bands as narrow as its holes', whose masses depend strongly on the functional, and whose real carriers often hop as small polarons."}}, "run_times": {"this_property": ["r²SCAN+rVV10 single point with band energies, 5 runs (80 atoms, 12 k-points): from 44 s (bands at 38 k-points) to 2.8 min (bands at 320 k-points) on 16 vCPUs, summing to 6.9 min.", "BoltzTraP2, band interpolation and Boltzmann transport (80 atoms, 18 bands, 337 irreducible k-points): 7 s on 4 vCPUs (AMD EPYC).", "Together these used 1.8 vCPU-hours."]}}